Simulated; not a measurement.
{"formula": "ZnSc2Se4", "space_group": "Fd-3m", "property": "band gap under pressure", "method": {"name": "r²SCAN, from cells of slightly less and more volume with the shape and atoms relaxed, at 0 K", "program": "dft", "known_error": "In our tests of r²SCAN on nine mostly stiff crystals without moments, the gap's dE/d ln V was on average 1.0 eV from the measured one and its dE/dP 7 meV per GPa, though a soft crystal's error per GPa can be many times that."}, "structure": {"origin_choice": 2, "cell": {"a": 10.999}, "sites": [["Zn", "8a", 0.125, 0.125, 0.125], ["Sc", "16d", 0.5, 0.5, 0.5], ["Se", "32e", 0.2545, 0.2545, 0.2545]], "relaxed_in": "r²SCAN", "starting_structure": "a calculated one from the Materials Project"}, "values": {"gap_slope_with_pressure_meV_per_GPa": -26.7, "gap_slope_with_log_volume_eV": 1.83, "least_direct_gap_slope_with_log_volume_eV": 1.83, "hydrostatic_bulk_modulus_GPa": 68.6}, "ground_state": {"method": "r²SCAN", "program": "dft", "energy_above_hull_meV_per_atom": 14, "band_gap_eV": 0.52, "magnetic_order": "none"}, "notes_on_the_results": {"notes": ["With 2% less and more volume (steps of 0.02 in ln V), and the shape and atoms relaxed, the pressure changes by +1.43 and −1.31 GPa, which is a bulk modulus of 68.6 GPa.", "The r²SCAN gap changes by −38 meV when squeezed and by +35 meV when stretched, so dE/d ln V is 1.83 eV and dE/dP is −26.7 meV per GPa.", "The gap stays direct, so the least direct gap has nearly the same slope.", "The remaining notes are on the crystal's structure and ground state.", "At its size, the gap in r²SCAN is typically 20 to 40% too narrow, by our tests, and can be under half the real one."]}, "run_times": {"this_property": ["r²SCAN relaxation in a fixed cell, 3 runs (14 atoms, 5×5×5 k-mesh): from 8 s (1 step) to 14 s (3 steps) on 16 vCPUs (AMD EPYC), summing to 33 s.", "r²SCAN single point with band energies, 3 runs (14 atoms, 4×4×4 k-mesh, bands at 8 k-points): 11 s each on 4 vCPUs (AMD EPYC), summing to 33 s.", "Together these used 11 vCPU-minutes."]}}